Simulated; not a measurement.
{"material": "amorphous Al₇₆Hf₁₂Si₁₂ oxide", "nominal_atomic_percent": {"Al": 29.01, "Hf": 4.58, "O": 61.83, "Si": 4.58}, "how_its_cells_were_made": "The learned potential PET-MAD-S 1.6 cooled 6 melts of about 99 atoms (starting temperature 3100 to 3700 K) at 68 to 81 K/ps, with its pressure corrected to DFT's, to 45% of their starting temperature, and then to 300 K in a few ps. VASP, in r²SCAN+rVV10 without spin, then relaxed each glass's atoms and volume at 0 K. Springs kept the hot anions from pairing. So fast a quench leaves more disorder than a real glass has, and the composition may really crystallise or unmix.", "cell": "Number 3 of 6. One cell's values scatter about the glass's.", "atoms_in_the_cell": {"Al": 28, "Hf": 4, "O": 60, "Si": 5}, "structure": {"method": "A learned potential's quench, last relaxed in r²SCAN+rVV10 by our DFT code.", "cubic_cell_side_angstrom": 10.169, "positions_angstrom": {"Al": [[2.11, 1.74, 7.69], [4.7, 4.03, 8.56], [2.44, 4.3, 6.55], [8.65, 7.47, 7.25], [7.17, 9.57, 9.07], [3.74, 4.39, 1.26], [5.5, 0.54, 4.41], [9.26, 3.92, 3.41], [2.72, 6.97, 6.18], [0.99, 5.67, 1.7], [0.63, 8.92, 6.97], [4.52, 8.28, 3.86], [6.27, 1.6, 7.42], [1.41, 2.45, 1.87], [0.99, 1.87, 4.82], [0.21, 3.35, 9.57], [8.28, 1.09, 4.13], [9.89, 9.68, 2.11], [6.93, 6.13, 8.91], [6.25, 8.25, 1.64], [0.28, 7.81, 9.96], [10.17, 0.54, 9.83], [4.48, 9.49, 6.96], [9.13, 0.66, 6.89], [3.79, 6.69, 8.71], [5.18, 3.35, 5.73], [3.25, 7.07, 1.34], [6.55, 3.39, 2.9]], "Hf": [[4.87, 1.69, 1.15], [4.94, 5.6, 3.97], [8.37, 4.01, 7.1], [7.78, 8.41, 4.32]], "O": [[4.42, 9.51, 5.2], [2.74, 5.78, 7.55], [7.14, 0.13, 5.05], [7.49, 7.88, 8.55], [3.79, 7.92, 7.33], [10.04, 4.1, 8.05], [9.27, 4.4, 5.22], [7.99, 4.8, 2.36], [9.02, 2.32, 10.09], [0.4, 8.68, 3.38], [3.32, 0.27, 8.05], [6.79, 2.64, 1.27], [0.61, 2.9, 3.4], [3.54, 5.72, 0.07], [3.13, 2.72, 1.82], [7.82, 7.52, 2.44], [6.22, 7.19, 4.59], [9.48, 9.09, 0.53], [5.42, 1.81, 3.16], [3.55, 0.41, 0.49], [0.84, 3.98, 0.94], [5.28, 5.74, 8.43], [5.21, 1.62, 5.88], [6.35, 9.49, 0.44], [2.72, 5.52, 2.34], [1.94, 0.56, 4.24], [0.81, 0.47, 7.15], [1.69, 8.42, 5.63], [0.11, 7.6, 8.1], [8.44, 10.01, 2.97], [4.84, 7.21, 2.26], [0.58, 0.93, 1.44], [9.01, 9.06, 6.37], [1.63, 2.74, 6.18], [3.82, 4.36, 5.35], [9.13, 6.98, 5.29], [1.17, 1.91, 9.21], [9.59, 1.24, 5.22], [7.51, 4.23, 9.24], [6.84, 6.49, 0.51], [7.96, 2.02, 6.97], [2.95, 8.65, 3.04], [5.85, 9.3, 3.13], [3.67, 8.16, 9.86], [0.08, 5.54, 3.27], [7.84, 5.89, 7.32], [8.06, 2.65, 3.52], [6.03, 9.98, 7.66], [6.27, 4.15, 4.61], [4.63, 3.35, 10.15], [8.8, 0.17, 8.63], [5.18, 4.45, 2.34], [6.5, 1.68, 9.22], [5.92, 3.47, 7.34], [1.39, 5.68, 5.62], [3.28, 3.22, 7.82], [3.69, 6.93, 4.75], [9.5, 6.26, 0.68], [1.39, 9.38, 9.44], [1.51, 7.21, 0.92]], "Si": [[7.46, 2.77, 9.99], [8.09, 6.19, 1.5], [10.13, 5.78, 4.89], [1.79, 9.14, 4.05], [3.0, 9.62, 9.52]]}}, "density": {"method": "The volume that VASP's r²SCAN+rVV10 gave after the learned potential's quench.", "known_error": "It was 4% from the measured density (root mean square) in 45 oxide glasses and dense films.", "g_per_cm3": 4.06}, "thermal_conductivity": {"method": "Calculated by the harmonic theory of Allen and Feldman, in r²SCAN+rVV10 without spin, by our plane-wave PAW DFT code. That relaxed the cell's atoms again at its volume, to 0.003 eV/Å, and found its force constants by perturbation theory, at 500 eV and Γ. They were interpolated to 4×4×4 wavevectors, with the long-ranged forces of the Born charges. A mode's diffusivity sums its couplings to the others by the heat flux, and we gave that sum's delta function a Gaussian's standard deviation of 1.6 meV, which is four spacings of the lower half of the modes. The modes have Bose–Einstein statistics, and the structure is frozen at every temperature. Anharmonicity, the long free paths of sound waves, any electrons' heat and a film's interfaces are left out.", "known_error": "It usually reads low, and it failed its check on films. For about 55 bulk oxide glasses at room temperature, it gave a median 0.8 of the measured value, and 0.65 to 1.1 for eight in ten. About a quarter of those were measured as diffusivities, which we multiplied by our own heat capacities. For 19 oxide and nitride films the median was 0.8 too, but that range was 0.5 to 1.6, and it predicted the changes between one laboratory's films no better than assuming none. In–Zn and In–Ga–Zn oxides read 0.45 to 0.75, and no oxide of Hf or Zr could be checked. Other temperatures are nearly unchecked, and the cold values can be much lower still, as Si₃N₄'s was at 100 K.", "at_300_k_w_per_m_k": 1.24, "along_x_y_and_z_at_300_k_w_per_m_k": [1.17, 1.32, 1.22], "by_temperature_w_per_m_k": {"100 K": 0.447, "150 K": 0.725, "200 K": 0.946, "250 K": 1.11, "300 K": 1.24, "400 K": 1.4, "500 K": 1.49, "600 K": 1.55}}, "dielectric_response": {"method": "Perturbation theory in r²SCAN+rVV10 by our DFT code, on a shifted 2×2×2 mesh, with the ions' part from the harmonic modes at Γ. One soft mode can dominate that part in a cell.", "known_error": "These weren't themselves checked against measurements. In 356 oxide cells both constants were a median 2% above those of a method in VASP, whose static constant erred by about 25% against measured oxides. That one was 1.6 to 1.8 times too high for five of nine films with much La or Zr, and only 0.4 to 0.6 of the four highest measured constants, those of Nb₂O₅, SrTa₂O₆, LaLuO₃ and a bismuth borate.", "electronic_dielectric_constant": 3.0, "static_dielectric_constant": 10.0, "mean_born_charges_e": {"Al": 2.84, "Hf": 4.55, "O": -1.9, "Si": 3.27}}, "run_times": ["r²SCAN+rVV10 relaxation, perturbation theory with a field and Allen–Feldman sums in our DFT code (97 atoms): 376 s on 16 vCPUs (AMD EPYC)."]}